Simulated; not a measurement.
{"formula": "Ba3InSe4Br", "space_group": "I4/mcm", "property": "point defect", "of": {"defect": "Br on Se's site"}, "method": {"name": "r²SCAN+rVV10 supercell at one k-point, searched from several starting structures in PBEsol, corrected for its size, and set against HSE06's band edges", "program": "VASP 6.6.1, with our DFT code for the band edges and the permittivity, and pydefect 0.10.1 for the correction"}, "notes": ["Charges from +1 to −1 were calculated, in a supercell of 54 atoms whose images lie 9.7 Å apart. There, at one mean-value k-point, away from Γ, VASP relaxed twelve defect structures with PBEsol, and then, with r²SCAN+rVV10, the best at each charge that the defect held. A relaxation stops, often at its first step in the second functional, once it is predicted to gain under 4 meV more in the first or 8 meV in the second, and that gain is counted. One that runs out of steps may have up to 50 meV left. The size correction (after Kumagai and Oba) uses a static permittivity of 16 to 20 by axis.", "The remaining notes are on the crystal's structure and ground state.", "The gap in r²SCAN+rVV10 is typically 20 to 30% too narrow, by our tests."], "caution": "Some of these results are doubtful; see the notes after them.", "structure": {"cell": {"a": 8.663, "c": 14.992}, "sites": [["Ba", "4a", 0, 0, 0.25], ["Ba", "8h", 0.1506, 0.6506, 0], ["In", "4b", 0, 0.5, 0.25], ["Se", "16l", 0.1614, 0.6614, 0.3578], ["Br", "4c", 0, 0, 0]], "relaxed_in": "r²SCAN+rVV10", "starting_structure": "a calculated one from the Open Quantum Materials Database"}, "values": {"host_band_gap_eV": 3.15, "stable_charges": null, "transition_levels": [{"charges": "+1/0", "above_valence_band_eV": null, "below_conduction_band_eV": null}, {"charges": "0/-1", "above_valence_band_eV": null, "below_conduction_band_eV": null}], "formation_energy_with_fermi_level_at_valence_band_top_eV": {"+1": -0.9, "0": null, "-1": 3.97}, "formation_energy_with_fermi_level_in_mid_gap_eV": null, "growth_for_these_energies": {"favours_the_defect": "most", "chemical_potentials_from_elements_at_0_K_eV": {"Br": -2.13, "Se": -1.38}, "in_equilibrium_with": ["elemental In", "solid BaBr₂ from the Materials Project", "solid BaSe from the Materials Project"]}, "opposite_growth": {"chemical_potentials_from_elements_at_0_K_eV": {"Br": -1.54, "Se": -0.14}, "in_equilibrium_with": ["solid BaSe from the Materials Project", "solid Ba₂In₂Se₅ from the Materials Project", "solid BaSe₃ from the Materials Project"], "adds_to_formation_energy_eV": 0.65}, "unpaired_electrons": {"+1": 0, "0": 1, "-1": 0}}, "ground_state": {"method": "r²SCAN+rVV10", "program": "our DFT code", "energy_above_hull_meV_per_atom": 0, "magnetic_order": "none"}, "notes_on_the_results": {"notes": ["Aligned by the mean electrostatic potential, HSE06's valence-band top lies 0.31 eV below r²SCAN+rVV10's, and its conduction-band bottom 0.20 eV above r²SCAN+rVV10's, whose gap is 2.64 eV with the supercell's settings. Unless it is said below, a deep level stays put while those edges move, so its depth changes by that edge's shift.", "At a charge of +1, it has 1 In at 2.76 Å and 5 Ba at 3.24 to 3.79 Å, where Se had 1 In at 2.55 Å and 5 Ba at 3.14 to 3.63 Å. At a charge of −1, it has 1 In at 3.01 Å, 3 Ba at 3.09 to 3.20 Å and 1 Br at 3.39 Å, where Se had 1 In at 2.55 Å and 3 Ba at 3.14 to 3.44 Å (of which 1 Ba is now 4.27 Å away), and lies 1.3 Å off the site, and one In atom has moved 0.8 Å towards the defect's site. At a charge of 0 the defect has the localised electron. 39% of its orbital is on one In, with 36% in all on three Se and 10% on one Br nearby. The In's 3 bonds to Se, of 2.50 Å, lengthen by between 0.11 and 0.15 Å, and its bond to Br, of 2.76 Å, lengthens by 0.13 Å. The In moves 0.24 Å relative to those neighbours.", "The following capture's numbers are only for information, and aren't settled, since the energy of one of its two charges isn't. At a charge of 0 the defect can capture a hole from the valence-band top, which frees 2.40 eV. The atoms then move, by 6.3 amu^½ Å in mass-weighted distance, and give 0.84 eV to phonons, so the emission peaks at 1.55 eV. Of that relaxation, 0.19 eV is the correction for the cell's size, mostly for the ions' polarisation beyond it. The motion and its forces are only those within the cell. By the forces that set off that motion, the phonons' mean energy is 19 meV, and so the Huang–Rhys factor is 44. That makes the band 0.30 eV wide at half its height in the cold, and 0.50 eV at 300 K. The two states' parabolas cross 0.72 eV up, which is the classical barrier to capture without light. Any error in HSE06's gap passes into these energies.", "At a charge of 0 the electron is loosely trapped. In our tests such ones came out up to 1.1 eV deeper than in HSE06, so that charge's energy and levels aren't settled. That charge may be the lowest in mid-gap, so the energy there isn't settled.", "These numbers aren't settled, and are only for information. The charges that came out stable are +1, 0 and −1. With the Fermi level at the valence-band top, the formation energy came out at 1.50 eV at a charge of 0. A localised carrier's energy is from an orbital of the distorted cell without it, and moves with its band edge from r²SCAN to HSE06. Counted from the valence-band top, the runs put the level (+1/0) at 2.40 eV and the level (0/−1) at 2.48 eV. In mid-gap the formation energy came out at 0.67 eV.", "Br₂ is taken as no richer than at 1000 K and 1 bar, and all else is at 0 K. With the Fermi level less than 0.90 eV above the valence-band top its energy is below zero, so it would form until it had pushed the Fermi level back.", "Only the nearest neighbours are listed, so longer bonds may be left out. HSE06 often makes so wide a gap too narrow, by a few tenths of an eV or, in the widest, by over 2 eV, so levels may lie further from one edge or both than is given, and one just inside the true gap may be missed. The edges' error also passes into the formation energies of charged states, and of those with a shallow or localised carrier."], "on_the_method": {"known_error": "This sort of defect wasn't checked systematically, but donors' levels deeper than 0.1 eV were 0.4 eV from measured ones on average, and anion vacancies' 0.6 eV; formation energies were 0.5 eV off for Schottky and Frenkel pairs, nearly all in halides, and a like calculation of neutral oxygen vacancies was 0.8 eV off."}}, "run_times": {"this_property": ["Our DFT code, r²SCAN single point, 2 runs (18 atoms): 13 s (16 k-points) and 21 s (75 k-points) on 4 vCPUs (AMD EPYC).", "Our DFT code, r²SCAN single point with band energies (18 atoms, 16 k-points, bands at 37 k-points): 15 s on 16 vCPUs (AMD EPYC).", "Our DFT code, r²SCAN single point with band energies, 2 runs (18 atoms, 16 k-points): 19 s (bands at 6 k-points) and 26 s (bands at 13 k-points) on 4 vCPUs (AMD EPYC).", "Our DFT code, HSE06 single point with band energies (18 atoms, 16 k-points, bands at 2 k-points): 2.0 min on 16 vCPUs (Intel Xeon).", "Our DFT code, r²SCAN single point with band energies (18 atoms, 32 k-points, bands at 4 k-points): 9 s on 4 vCPUs (AMD EPYC).", "Our DFT code, r²SCAN DFPT Γ-point phonons, permittivity and Born charges with their ground state (18 atoms, 32 k-points, further k-points of its own for the field's response): 92 s on 16 vCPUs (Intel Xeon).", "pydefect, finite-size charge corrections, 15 runs: 2 to 3 s each on 4 vCPUs (AMD EPYC), summing to 37 s.", "Its runs, timed or not, include those on the perfect crystal, and any on an element, but not those behind its hull of competing phases."]}}